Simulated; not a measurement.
{"reaction": "SnMe2 → SnMe + Me", "what": "Loss of Me from dimethyltin as a radical, in the gas", "ligands": {"Me": "methyl"}, "about": "Each species is calculated as one uncharged molecule in vacuum, in its lowest form found, whatever its form in a real solid, liquid or vapour. Molecules are chosen to fill series, and some have never been made.", "series": ["Loss of Me from MMe2 as a radical, in the gas", "Loss of X from SnX2 as a radical, in the gas", "Loss of Me from SnMeₙ as a radical, in the gas"], "method": {"program": "The DFT code, in Gaussian basis sets, with all electrons and scalar relativity (X2C).", "structures": "Shapes, conformers and spins were searched with the learned potential OrbMol-v2. The lowest few of each spin were then relaxed in PBE0-D3(BJ), which also gave the harmonic vibrations. That used x2c-TZVPPall on C and H, and the energies' basis on other atoms.", "energies": "Single points on those structures, each with a search for lower electronic states, in x2c-TZVPPall (quadruple zeta from K on) with added diffuse functions, and with no counterpoise correction. Open shells are unrestricted, and so is a singlet where that lowers it. Each species has the spin that is lowest in ωB97M-V, which is the main method. ωB97M(2) is a double hybrid.", "CCSD(T)": "On restricted Hartree–Fock orbitals, in x2c-TZVPPall, plus MP2's change on going to x2c-QZVPPall with added diffuse functions. Hf to Hg instead have cc-pwCVTZ-PP and cc-pwCVQZ-PP, with core potentials. The valence is correlated, with any shells just under it, and the rest is frozen. It isn't extrapolated to a complete basis.", "thermal_terms": "An ideal gas at 1 bar, of rigid rotors with PBE0-D3(BJ)'s unscaled harmonic vibrations. The entropy of modes under about 100 cm⁻¹ is damped by Grimme's formula. Only one conformer counts, so entropies and free energies of floppy molecules are rough. All the methods share these terms, and the spin–orbit shift.", "charges_and_bond_orders": "Intrinsic charges and spin populations come from the DFT code's own form of intrinsic atomic orbitals, and bond orders are Wiberg–Mayer indices in similar orbitals.", "spin_orbit_coupling": "Its shift is that of self-consistent two-component PBE0, in a triple-zeta basis with spin–orbit core potentials on heavy atoms. A light degenerate radical has its first-order lowering instead, and a free F, Cl or Br atom has its hydride's shift plus that lowering (an atom's from the DFT code's built-in PBE atom)."}, "check_against_measurements": "On 36 measured main-group bond enthalpies (nearly all to H, halogens or alkyls, and none of them to Ga or In), ωB97M-V is off by a mean of 10 kJ/mol (3.1%), and passes the marks that were set beforehand. Its changes between like molecules are 18% off, and 40 of the 40 clear ones have the right sign. The other methods' mean errors are PBE0-D3(BJ) 4.7% on 39, r²SCAN-D4 5.4% on 39, ωB97M(2) 3.3%, CCSD(T) 3.3% on 38. Cases that the two ωB97M functionals were probably fitted to don't count for those.", "check_of_the_search": "Of 139 random reactions that were searched again, with 2.5 times the effort and other random starts, 0 of 263 species and 2 of 32 saddles came out over 4 kJ/mol lower. The largest fall in a barrier was 41 kJ/mol (13%). The reaction enthalpies moved by a mean of 0.1 kJ/mol (0.04%). That leaves out 1 whose repeat hadn't ended.", "doubts": ["SnMe has a degenerate ground state, whose spin–orbit lowering (about 13 kJ/mol to first order) is treated only roughly, and may be missed in part or wholly. Every method shares that error."], "products_less_reactants": {"enthalpy_at_298_K_kJ_per_mol": {"ωB97M-V": 230.8, "PBE0-D3(BJ)": 225.2, "r²SCAN-D4": 211.5, "ωB97M(2)": 234.1, "CCSD(T)": 228.5}, "agreement": "The 5 values agree on its sign. They span 23 kJ/mol, or 10% of ωB97M-V's.", "its_parts_kJ_per_mol": {"ωB97M-V electronic energy": 257.3, "spin–orbit shift": -13.9, "PBE0-D3(BJ) zero-point energy": -16.1, "heating to 298 K": 3.5}, "PBE0-D3(BJ)_entropy_at_298_K_J_per_mol_K": 134, "ωB97M-V_Gibbs_energy_at_1_bar_kJ_per_mol": {"298 K": 191, "500 K": 162, "700 K": 133}, "D3(BJ)_dispersion's_part_of_PBE0's_value_kJ_per_mol": 6.5}, "the_broken_bond_in_PBE0-D3(BJ)": {"ligand": "Me", "distances_Å": {"Sn–C": 2.19}, "bond_order": 0.93, "relaxed_force_constant_N_per_m": 180, "ligand's_intrinsic_charge_e": -0.32, "ligand's_Bader_charge_e": -0.45, "electronic_energy_to_part_the_unrelaxed_fragments_kJ_per_mol": 285, "their_relaxation_afterwards_kJ_per_mol": {"the rest": 0, "the ligand": -34}}, "ceilings_on_the_rate": {"method": "A rough ceiling, as no path was searched: the equilibrium constant, times the rate at which the two products would rejoin if every collision of hard spheres 5 Å across did so, and at most kT/h. A barrier to rejoining, a change of spin or the need to line up makes the real rate lower, perhaps by powers of ten. It's the forward rate alone, in the high-pressure limit, so a small molecule at a reactor's pressure can be far slower, and a surface far faster. The rates aren't checked against measurements, and an error of 10 kJ/mol changes one 8-fold at 300 °C. The methods share their entropies, whose error can be tenfold too, and isn't in the spread.", "200 °C": {"log10_of_the_rate_per_s": {"ωB97M-V": -8.3, "PBE0-D3(BJ)": -7.7, "r²SCAN-D4": -6.2, "ωB97M(2)": -8.6, "CCSD(T)": -8.0}, "spread_across_methods_in_powers_of_ten": 2.5, "in_ωB97M-V": {"set_by": "the products' parting", "ΔH_kJ_per_mol": 231, "log10_of_the_prefactor_of_exp(−ΔH/RT)_per_s": 17.2}}, "300 °C": {"log10_of_the_rate_per_s": {"ωB97M-V": -3.8, "PBE0-D3(BJ)": -3.3, "r²SCAN-D4": -2.1, "ωB97M(2)": -4.1, "CCSD(T)": -3.6}, "spread_across_methods_in_powers_of_ten": 2.1, "in_ωB97M-V": {"set_by": "the products' parting", "ΔH_kJ_per_mol": 230, "log10_of_the_prefactor_of_exp(−ΔH/RT)_per_s": 17.1}}, "400 °C": {"log10_of_the_rate_per_s": {"ωB97M-V": -0.7, "PBE0-D3(BJ)": -0.3, "r²SCAN-D4": 0.8, "ωB97M(2)": -0.9, "CCSD(T)": -0.5}, "spread_across_methods_in_powers_of_ten": 1.7, "in_ωB97M-V": {"set_by": "the products' parting", "ΔH_kJ_per_mol": 229, "log10_of_the_prefactor_of_exp(−ΔH/RT)_per_s": 17.1}}}, "species": [{"species": "SnMe2", "name": "dimethyltin", "formula": "C2H6Sn", "spin": "singlet", "spins_tried": ["singlet", "triplet"], "starts_relaxed": {"by the learned potential": 22, "by DFT, until clearly higher": 2}, "in_PBE0-D3(BJ)": {"bonds_to_the_centre": [{"ligand": "Me", "count": 2, "distances_Å": {"Sn–C": 2.19}, "bond_order": 0.93, "relaxed_force_constant_N_per_m": 180, "ligand's_intrinsic_charge_e": -0.32}], "angles_degrees": {"C–Sn–C": [93]}, "centre's_charge_e": {"intrinsic": 0.64, "Bader": 0.89}, "dipole_moment_D": 0.28, "highest_filled_level_eV": -5.94, "orbital_gap_eV": 3.62, "zero_point_energy_kJ_per_mol": 182.3, "entropy_at_298_K_J_per_mol_K": 324, "strongest_harmonic_infrared_bands_[cm⁻¹,km/mol]": [[479, 51], [490, 37], [3030, 27], [3111, 33], [3150, 24]], "atoms_Å": "Sn 0.000 0.000 0.000; C 2.127 0.519 0.016; H 2.341 1.459 -0.491; H 2.690 -0.284 -0.472; H 2.482 0.579 1.049; C 0.331 -1.823 1.167; H 1.068 -2.450 0.658; H -0.580 -2.399 1.327; H 0.755 -1.550 2.138"}}, {"species": "SnMe", "name": "methyltin", "formula": "CH3Sn", "spin": "doublet", "⟨S²⟩_in_ωB97M-V": 0.753, "spins_tried": ["doublet", "quartet"], "starts_relaxed": {"by the learned potential": 34, "by DFT, until clearly higher": 6}, "in_PBE0-D3(BJ)": {"bonds_to_the_centre": [{"ligand": "Me", "count": 1, "distances_Å": {"Sn–C": 2.191}, "bond_order": 0.96, "relaxed_force_constant_N_per_m": 176, "ligand's_intrinsic_charge_e": -0.3}], "centre's_charge_e": {"intrinsic": 0.3, "Bader": 0.44}, "centre's_intrinsic_spin_population": 1.0, "dipole_moment_D": 0.4, "highest_filled_level_eV": -4.58, "orbital_gap_eV": 1.86, "zero_point_energy_kJ_per_mol": 88.0, "entropy_at_298_K_J_per_mol_K": 264, "strongest_harmonic_infrared_bands_[cm⁻¹,km/mol]": [[476, 40], [561, 11], [1438, 12], [3024, 10], [3110, 14]], "atoms_Å": "Sn 0.000 0.000 0.000; C 2.003 -0.368 0.808; H 2.437 -1.181 0.215; H 1.979 -0.692 1.850; H 2.657 0.500 0.707"}}, {"species": "Me", "name": "methyl radical", "formula": "CH3", "smiles": "[CH3]", "spin": "doublet", "⟨S²⟩_in_ωB97M-V": 0.753}], "run_times": ["search over shapes, conformers and spins, with the learned potential OrbMol-v2, 3 runs (4 to 9 atoms): 14 to 59 s each on 4 vCPUs (AMD EPYC).", "PBE0-D3(BJ) relaxations and vibrations, in the DFT code, 3 runs (4 to 9 atoms): 14 to 149 s each on 4 vCPUs (AMD EPYC, Intel Xeon).", "single points in four functionals, with PBE0's charges and bond orders, in the DFT code, 3 runs (4 to 9 atoms): 15 to 80 s each on 4 vCPUs (AMD EPYC).", "PBE0 single points without and with spin–orbit coupling, in the DFT code, 3 runs (4 to 9 atoms): 3 to 24 s each on 4 vCPUs (AMD EPYC).", "CCSD(T) in a triple-zeta basis, and MP2 in a quadruple-zeta one, in the DFT code, 2 runs (5 to 9 atoms): 25 to 40 s each on 8 vCPUs (AMD EPYC).", "CCSD(T) in a triple-zeta basis, and MP2 in a quadruple-zeta one, in the DFT code (4 atoms): 4 s on 4 vCPUs (AMD EPYC).", "PBE0-D3(BJ) single points of the two unrelaxed fragments, in the DFT code (5 atoms): 11 s on 4 vCPUs (AMD EPYC)."]}